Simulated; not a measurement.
{"formula": "Cr4Mn", "space_group": "C2/m", "property": "plasma frequency and Fermi velocity", "method": {"name": "r²SCAN", "program": "The DFT code and BoltzTraP2 26.3.1", "known_error": "In our tests on 28 metals, its plasma frequencies missed the measured ones by 13% in the median and were mostly too high, most of all in the magnets Fe and FeSn, at 1.7 and 2.6 times the measured."}, "notes": ["BoltzTraP2 interpolated the bands from 1152 irreducible k-points. The sums over the Fermi surface are at 300 K, without spin–orbit coupling. The plasma frequency is Drude's, unscreened. All electrons are taken to have one mean free path λ, which isn't calculated. Correlations that make electrons heavier are left out.", "These are the figures of the magnetic order that is given, and can change much with that order.", "The remaining notes are on the crystal's structure and ground state.", "Another structure of this formula, one from Alexandria in space group I4/m, lies 13 meV per atom below the crystal.", "r²SCAN puts the magnetic metals Cr, Fe and Co too low in energy beside many of their compounds, so one that has been made can seem unstable, most of all where that element is among its competing phases.", "r²SCAN can give a metal moments that are too large, or that the real one lacks, and can choose the wrong order.", "r²SCAN's large moments on Cr made several metals' volumes over 5% too large in our tests."], "values": {"plasma_frequency_eV": 2.84, "rms_fermi_velocity_1e5_m_per_s": 2.33, "resistivity_times_mean_free_path_1e-16_ohm_m2": 15.8, "lowest_plasma_frequency_eV": 2.37, "highest_plasma_frequency_eV": 3.4, "resistivity_times_mean_free_path_along_best_axis_1e-16_ohm_m2": 13.4, "resistivity_times_mean_free_path_along_worst_axis_1e-16_ohm_m2": 19.5}, "structure": {"cell": {"a": 12.408, "b": 4.207, "c": 2.599, "beta": 96.67}, "sites": [["Cr", "4i", 0.2012, 0, 0.8061], ["Cr", "4i", 0.3998, 0, 0.5948], ["Mn", "2a", 0, 0, 0]], "relaxed_in": "r²SCAN", "starting_structure": "a calculated one from the Alexandria database"}, "ground_state": {"method": "r²SCAN", "program": "dft", "energy_above_hull_meV_per_atom": 48, "magnetic_order": "antiferromagnetic"}, "notes_on_the_results": {"notes": ["The plasma frequency is 3.40 eV at 31° from [101], 2.64 along b and 2.37 at 36° from [10−1], with a root mean square of 2.84. On their own k-mesh, these sums have 0.76 states per eV and atom at the Fermi level.", "The resistivity times λ is 13.4 × 10⁻¹⁶ Ω m² at 32° from [101], 15.7 along b and 19.5 at 35° from [10−1], with a harmonic mean of 15.8."]}, "run_times": {"this_property": ["r²SCAN single point with band energies, 6 runs (10 atoms, 768 k-points, spin-polarised): from 31 s (bands at 164 k-points) to 49 s (bands at 576 k-points) on 16 vCPUs (AMD EPYC), summing to 4.0 min.", "BoltzTraP2, band interpolation and Boltzmann transport, 3 runs (10 atoms, 12 bands): from 4 s (164 irreducible k-points) to 9 s (1,152 irreducible k-points) on 4 vCPUs (Intel Xeon), summing to 18 s.", "Together these used 65 vCPU-minutes."]}}